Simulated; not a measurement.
{"formula": "VMoAs2", "space_group": "Pmc2_1", "property": "plasma frequency and Fermi velocity", "method": {"name": "r²SCAN", "program": "The DFT code and BoltzTraP2 26.3.1", "known_error": "In our tests on 28 metals, its plasma frequencies missed the measured ones by 13% in the median and were mostly too high, most of all in the magnets Fe and FeSn, at 1.7 and 2.6 times the measured."}, "notes": ["BoltzTraP2 interpolated the bands from 952 irreducible k-points. The sums over the Fermi surface are at 300 K, without spin–orbit coupling. The plasma frequency is Drude's, unscreened. All electrons are taken to have one mean free path λ, which isn't calculated. Correlations that make electrons heavier are left out.", "These are the figures of the magnetic order that is given, and can change much with that order.", "The remaining notes are on the crystal's structure and ground state.", "r²SCAN can give a metal moments that are too large, or that the real one lacks, and can choose the wrong order."], "values": {"plasma_frequency_eV": 1.08, "rms_fermi_velocity_1e5_m_per_s": 1.48, "resistivity_times_mean_free_path_1e-16_ohm_m2": 66.8, "lowest_plasma_frequency_eV": 0.86, "highest_plasma_frequency_eV": 1.21, "resistivity_times_mean_free_path_along_best_axis_1e-16_ohm_m2": 56.3, "resistivity_times_mean_free_path_along_worst_axis_1e-16_ohm_m2": 98.3}, "structure": {"cell": {"a": 3.389, "b": 6.376, "c": 5.915}, "sites": [["V", "2a", 0, 0.0602, 0], ["Mo", "2b", 0.5, 0.4389, 0.0154], ["As", "2a", 0, 0.3171, 0.3104], ["As", "2b", 0.5, 0.1766, 0.7022]], "relaxed_in": "r²SCAN", "starting_structure": "a calculated one from the Materials Project"}, "ground_state": {"method": "r²SCAN", "program": "dft", "energy_above_hull_meV_per_atom": 36, "magnetic_order": "antiferromagnetic"}, "notes_on_the_results": {"notes": ["The plasma frequency is 1.21 eV along c, 1.16 along a and 0.86 along b, with a root mean square of 1.08. On their own k-mesh, these sums have 0.33 states per eV and atom at the Fermi level.", "The resistivity times λ is 56.3 × 10⁻¹⁶ Ω m² along c, 58.8 along a and 98.3 along b, with a harmonic mean of 66.8."]}, "run_times": {"this_property": ["r²SCAN single point with band energies, 8 runs (16 atoms, 336 k-points, spin-polarised): from 62 s (bands at 63 k-points) to 2.5 min (bands at 364 k-points) on 16 vCPUs (AMD EPYC), summing to 16 min.", "BoltzTraP2, band interpolation and Boltzmann transport, 4 runs (16 atoms, 16 bands): from 3 s (63 irreducible k-points) to 10 s (952 irreducible k-points) on 4 vCPUs (AMD EPYC), summing to 21 s.", "Together these used 4.3 vCPU-hours."]}}